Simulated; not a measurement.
{"formula": "CaInMoF6", "space_group": "P-31c", "property": "magnetic ordering temperature, exchange couplings and magnons", "method": {"name": "r²SCAN+U (U = 2.7 eV on Mo) fit to collinear orders' energies, with a classical Monte Carlo", "program": "The DFT code and UppASD 6.0.2", "known_error": "On oxides and fluorides with a U it was mostly too low, and came within a quarter of the measured ordering temperature for 7 of 9 in our first test but only 1 of 11 in a second, where it gave 0.1 to 2 times the measured one, and it was far too high for a ferromagnetic iodide."}, "notes": ["These values belong to the calculated collinear order, which may well not be the real one, and another order would have others.", "The couplings are from the energies of collinear orders, with the relaxed crystal held. 10 runs were made, in cells of up to 36 atoms. The k-meshes have 15 to 32 points.", "The Curie–Weiss temperature is much rougher than an ordering temperature, and can have the wrong sign where couplings compete.", "A coupling's neighbours are the number of such pairs that an atom of its first site has, on average.", "With the same couplings, quantum spins S would have mean-field and Curie–Weiss temperatures (S + 1)/S times as large as these classical ones.", "With a U the couplings and magnons may still be too strong. Classical spins order too low, which can hide that in the temperature.", "The remaining notes are on the crystal's structure and ground state.", "The gap in r²SCAN+U may be too narrow, but a U on Mo or W can also open a gap in a crystal that is really a metal.", "r²SCAN+U can choose the wrong magnetic order, or give one to a crystal that really has none."], "caution": "The crystal's structure or ground state is in some doubt; see the notes after the results.", "values": {"curie_temperature_K": 0.68, "mean_field_temperature_K": 0.82, "curie_weiss_temperature_K": 0.82, "model_keeps_the_order": true, "magnon_bandwidth_meV": 0.2, "spin_wave_stiffness_meV_Å2": 1.1, "exchange_stiffness_pJ_per_m": 0.01, "mean_spins_with_what_they_induce_μB": {"Mo": 3.0}, "chief_couplings": [{"pair": "Mo–Mo", "distance_Å": 5.9, "neighbours": 6, "J_meV": 0.02}, {"pair": "Mo–Mo", "distance_Å": 6.48, "neighbours": 6, "J_meV": 0.0}, {"pair": "Mo–Mo", "distance_Å": 8.77, "neighbours": 6, "J_meV": 0.01}]}, "structure": {"cell": {"a": 5.905, "c": 11.023}, "sites": [["Ca", "2c", "1/3", "2/3", 0.25], ["In", "2b", 0, 0, 0], ["Mo", "2d", "2/3", "1/3", 0.25], ["F", "12i", 0.0244, 0.3808, 0.6505]], "relaxed_in": "r²SCAN+U (U = 2.7 eV on Mo)", "starting_structure": "a calculated one from the Alexandria database"}, "ground_state": {"method": "r²SCAN+U", "program": "dft", "energy_above_hull_meV_per_atom": 93, "magnetic_order": "ferromagnetic", "kind_of_order_is_decided_in_this_method": false}, "notes_on_the_results": {"notes": ["They are fitted to E = −Σ J e·e over pairs of unit vectors, so a positive J favours parallel spins. There are 3 couplings, out to 8.8 Å, which take in those of longer bonds. The fit misses the energies by 0.00 meV per spin, where those energies span 0.15 meV per spin.", "All of one atom's couplings add up to: Mo +0.21 meV.", "In the model this order is stable against every small turn, so no spiral, canting or other order lies lower.", "The magnons are from linear spin-wave theory without anisotropy. Their stiffness is the geometric mean of three principal values that run from 0.83 to 1.2 meV Å².", "The remaining notes are on the crystal's structure and ground state.", "The lowest calculated mixture of competing phases rests on the fitted energy of Mo, with which that metal's compounds are usually off by 0.1 eV for each of its atoms, and seldom by over 0.3. Alloys and other metal-rich compounds of Mo are left out in r²SCAN+U, and one of them might lower the mixture.", "The magnetic order is undecided, since the lowest states are too close to rank with confidence.", "The gap depends on the order: in r²SCAN+U and on the same k-points, another state, with opposed spins and no net moment, has a gap that is 0.25 eV wider."]}, "run_times": {"this_property": ["r²SCAN+U single point, 3 runs (spin-polarised): from 18 s (18 atoms, 32 k-points) to 31 s (36 atoms, 16 k-points) on 4 vCPUs (AMD EPYC), summing to 72 s.", "r²SCAN+U single point, 7 runs (36 atoms, spin-polarised): from 10 s to 22 s (both of those: 16 k-points) on 16 vCPUs (AMD EPYC), summing to 1.8 min.", "UppASD, classical Heisenberg Monte Carlo temperature scan with the model's ground state and spin waves (2 spins and 18 couplings per cell, supercells of some thousands of spins): 20 s on 16 vCPUs (AMD EPYC).", "Together these used 39 vCPU-minutes."]}}